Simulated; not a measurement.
{"formula": "AgMgF6", "space_group": "P-1", "property": "altermagnetism and spin splitting", "method": {"name": "r²SCAN", "program": "dft", "known_error": "Its classing of a given order agreed with a second analysis for all 137 antiferromagnets in our tests, so it is as sure as the calculated order and structure."}, "notes": ["These values belong to the calculated collinear order, which may well not be the real one, and another order would have others.", "The remaining notes are on the crystal's structure and ground state.", "r²SCAN can choose the wrong magnetic order, or give one to a crystal that really has none."], "caution": "The crystal's structure or ground state is in some doubt; see the notes after the results.", "structure": {"cell": {"a": 4.933, "b": 4.966, "c": 5.364, "alpha": 64.53, "beta": 62.91, "gamma": 61.71}, "sites": [["Ag", "1a", 0, 0, 0], ["Mg", "1h", 0.5, 0.5, 0.5], ["F", "2i", 0.0934, 0.7613, 0.7493], ["F", "2i", 0.2545, 0.5936, 0.2582], ["F", "2i", 0.3886, 0.1028, 0.7552]], "relaxed_in": "r²SCAN", "starting_structure": "a calculated one from the Alexandria database"}, "values": {"is_altermagnet": false, "largest_spin_moment_within_a_sphere_μB": 0.41}, "ground_state": {"method": "r²SCAN", "program": "dft", "energy_above_hull_meV_per_atom": 32, "magnetic_order": "antiferromagnetic", "kind_of_order_is_decided_in_this_method": false}, "notes_on_the_results": {"notes": ["In the calculated order, spins are opposed in all of the Ag–Ag pairs at 4.93 Å and in all at 4.97 Å. The real crystal's pattern can be another.", "It isn't an altermagnet, since a translation takes one spin's atoms to the other's, which makes the two spins' bands the same at every k-point. None of the orders that were searched is one.", "The remaining notes are on the crystal's structure and ground state.", "The magnetic order is undecided, since the lowest states are too close to rank with confidence.", "The gap depends on the order: in r²SCAN and on the same k-points, another state, with a net moment of 1.0 μB per formula unit, has a gap that is 0.05 eV narrower.", "Without a U, the gap in r²SCAN of a compound with moments on an open d shell can be several times too narrow."]}}